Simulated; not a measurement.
{"formula": "V3Rh", "space_group": "Immm", "property": "optical response and colour of a metal", "method": {"name": "r²SCAN", "program": "dft", "known_error": "In our tests on 21 metals, its reflectance near 633 nm missed the measured one by 4 percentage points in the median, but by 19 to 28 in copper, TiN and AuAl₂, and in an earlier test by 38 in VN."}, "notes": ["The spectrum is that of independent particles, without local fields or spin–orbit coupling. The free electrons' damping isn't calculated, but taken as 0.1 eV. The transitions between bands are smeared by 0.1 eV, and their lifetimes, which would smooth peaks and dips, are left out.", "A reflectance is a flat surface's at normal incidence, and the colour is that of its mirror reflection in daylight. They and ε are means over polarisations. The film is free-standing and has that mean ε, and the sunlight is AM1.5G. The sphere is far smaller than the wavelength, and a value for a range is a mean over photon energy. The dip is the lowest clear local minimum from 390 to 750 nm, and its place is only rough.", "These are the figures of the magnetic order that is given, and can change much with that order. The plasma energy and colour can be far off if the moments are false.", "The lowest plasmon is taken as the first energy at which ε₁ rises through zero with an ε₂ under 2, or under 5 if that zero is sharp. The strongest peak of energy loss can lie far higher. Over 8 eV ε₁ often grazes zero, so the plasmon can be many eV wide, and another zero could have counted. Its energy hasn't been tested against measurement."], "caution": "The crystal's structure or ground state is in some doubt; see the notes after the results.", "structure": {"cell": {"a": 2.953, "b": 4.253, "c": 8.439}, "sites": [["V", "2a", 0, 0, 0], ["V", "4j", 0.5, 0, 0.2452], ["Rh", "2c", 0.5, 0.5, 0]], "relaxed_in": "r²SCAN", "starting_structure": "a calculated one from the Alexandria database"}, "values": {"unscreened_plasma_energy_of_free_electrons_eV": 3.99, "least_unscreened_plasma_energy_over_polarisations_eV": 3.52, "polarisation_of_plasmon_and_onset": "along a", "lowest_plasmon_eV": 10.51, "interband_onset_eV": null, "reflectance_percent": {"450 nm": 56, "550 nm": 61, "633 nm": 67, "650 nm": 67}, "permittivity_at_633_nm": {"ε1": -9.0, "ε2": 32}, "dip_in_reflectance": {"wavelength_nm": 460, "reflectance_percent": 56}, "interband_ε2": {"0.5 eV": 119, "0.75 eV": 80, "1 eV": 62, "1.25 eV": 49, "1.5 eV": 43, "2 eV": 30, "3 eV": 26, "5 eV": 10}, "plasmonic_quality_−ε1/ε2_at_633_nm": 0.28, "colour_CIELAB": {"L*": 83, "a*": 2, "b*": 5, "C*": 5}, "sunlight_absorbed_by_an_opaque_piece_percent": 33, "daylight_through_a_10_nm_film_percent": 16, "width_of_hyperbolic_range_eV": 0.0, "absorption_of_a_small_sphere_in_water_um2_per_um3": {"400 to 700 nm": 9.9, "700 to 1350 nm": 3.0}, "mean_interband_ε2_from_800_to_2500_nm": 65}, "ground_state": {"method": "r²SCAN", "program": "dft", "energy_above_hull_meV_per_atom": 70, "magnetic_order": "antiferromagnetic", "kind_of_order_is_decided_in_this_method": false}, "notes_on_the_results": {"notes": ["The free electrons' plasma energy is 3.99 eV (4.3 along a, 4.1 along b and 3.5 along c). The plasmon is given for light polarised along a, where the crystal conducts best. That polarisation's ε₁ first rises through zero at 2.82 eV, but with an ε₂ of 21 that is too damped to count as a plasmon. The lowest zero that is sharp, or has little loss, is the plasmon at 10.51 eV.", "For light polarised along a, the ε₂ of the transitions between bands is already over 1 at 0.3 eV, the lowest energy that is looked at, so no onset is given. A clear window, in which it stays under 1 just above the plasmon, is looked for only where the plasmon lies under 5 eV.", "At 633 nm, depending on the polarisation, it reflects 71% along a, 63% along b and 65% along c, a contrast of 8 points.", "The absorption of a small sphere of it in water has no strong, clear peak between 0.5 and 5 eV, but rises to 43 μm² per μm³ by 5 eV. The sphere's plasmon needs ε₁ near −3.5 and a small ε₂.", "From 2.52 eV to 3.06 eV, ε₁ is negative for one polarisation and positive for another, and that is the widest of several such stretches. But to count as hyperbolic it has to be larger in size than ε₂ in both, and no such range is 0.05 eV wide. Within that stretch it comes nearest at 2.63 eV, where ε is −1.9 + 19i along a, 2.4 + 24i along b and −0.73 + 26i along c.", "The remaining notes are on the crystal's structure and ground state.", "The crystal lies 70 meV per atom above another structure of this formula, a measured one (COD 1538188) in space group Pm-3n.", "The magnetic order is undecided, since the lowest states are too close to rank with confidence. DFT often gives a metal weak moments that the real one lacks, so this one's may not be real."]}, "run_times": {"this_property": ["r²SCAN single point with independent-particle optics (8 atoms, 2,048 k-points, 132 bands, k·p interpolation between the k-points, spin-polarised): 6.0 min on 16 vCPUs (Intel Xeon)."]}}